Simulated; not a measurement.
{"series": "Core levels of the products of the adsorption of compounds of W on aminated monoclinic HfO₂(001), with 3.8 bridging NH₂ and 3.8 bridging OH per nm²", "what_changes": "the ligands", "about": "These values are gathered from the members' own records, and the series may have further members that aren't given here. A pair of members is compared in the methods that have both. The methods disagree on it if two put it in opposite orders, each by more than any stated margin, and it's otherwise too close to tell if one is within that margin. Signs are counted likewise. A percentage is null where the mean size is within the margin. Agreement between methods doesn't show that they're right.", "quantities": [{"quantity": "W 4f7/2 binding energy from the clean face's vacuum level, in eV", "methods_and_checks": ["Plane-wave PAW DFT in VASP 6.6.1, as the difference of total energies with and without a core hole, corrected on a surface for the hole's periodic images. Each functional takes the same structure, which r²SCAN+rVV10 in our DFT code relaxed, mostly from a learned potential's proposal. Each element's binding energies are tied to one measured line, so the functionals' agreement on their size shows little, and it's their changes between members that test them. The runs have a frozen core, and on our test molecules r²SCAN's 2p shifts of Al, Si, P and S were on average 6 to 7% larger than all-electron PySCF's, by up to 0.6 eV, and some metals' were off by as large a share or more. A small shift whose initial- and final-state parts nearly cancel can be off by a larger one. A member with unlike atoms of an element gives the sort that its note names. Unless the quantity names an element, that atom can be of another element from one member to the next, as the one that binds comes first. Outside metals each face has its own zero, its vacuum level, so a change of binding energy between faces includes that of their potentials, and spectra wouldn't show it as it stands. Members can differ in their site and coverage, and their own records have the known errors."], "members": [{"member": "WF6", "note": "4f7/2 of W in F5W, bonded to 5 F, and to N and O of the surface; its own record has a doubt; its sort is unchecked against measurements. Its energy was slow to settle, probably as electrons drifted into a level that the hole pulls down, so every functional's value may include some or all of that transfer.", "r²SCAN": 41.35, "HSE06": 41.83, "PBEsol": 40.8}, {"member": "W(CO)6", "note": "4f7/2 of W in C6O6W, bonded to 6 C; its sort is unchecked against measurements", "r²SCAN": 35.87, "HSE06": 35.64, "PBEsol": 35.77}], "agreement": {"margin": 0.1, "all methods": {"on_each_member's_sign": {"agree": 2, "disagree": 0}, "on_each_pair's_order": {"agree": 1, "disagree": 0}}, "HSE06 against r²SCAN": {"on_each_member's_sign": {"agree": 2, "disagree": 0}, "on_each_pair's_order": {"agree": 1, "disagree": 0}, "mean_difference": 0.125, "mean_absolute_difference_as_percent_of_the_mean_size": 0.9, "mean_absolute_difference_in_changes_between_members_as_percent_of_their_mean_size": 13.0}, "PBEsol against r²SCAN": {"on_each_member's_sign": {"agree": 2, "disagree": 0}, "on_each_pair's_order": {"agree": 1, "disagree": 0}, "mean_difference": -0.325, "mean_absolute_difference_as_percent_of_the_mean_size": 0.8, "mean_absolute_difference_in_changes_between_members_as_percent_of_their_mean_size": 8.2}}}, {"quantity": "shift from the substrate's own line, of a surface atom that the species has changed, in eV", "methods_and_checks": ["Plane-wave PAW DFT in VASP 6.6.1, as the difference of total energies with and without a core hole, corrected on a surface for the hole's periodic images. Each functional takes the same structure, which r²SCAN+rVV10 in our DFT code relaxed, mostly from a learned potential's proposal. Each element's binding energies are tied to one measured line, so the functionals' agreement on their size shows little, and it's their changes between members that test them. The runs have a frozen core, and on our test molecules r²SCAN's 2p shifts of Al, Si, P and S were on average 6 to 7% larger than all-electron PySCF's, by up to 0.6 eV, and some metals' were off by as large a share or more. A small shift whose initial- and final-state parts nearly cancel can be off by a larger one. A member with unlike atoms of an element gives the sort that its note names. Unless the quantity names an element, that atom can be of another element from one member to the next, as the one that binds comes first. Outside metals each face has its own zero, its vacuum level, so a change of binding energy between faces includes that of their potentials, and spectra wouldn't show it as it stands. Members can differ in their site and coverage, and their own records have the known errors."], "members": [{"member": "WF6", "note": "4f7/2 of surface Hf bonded to 5 O, and to F of the species; its sort is unchecked against measurements", "r²SCAN": 0.01, "HSE06": 0.03, "PBEsol": 0.03}, {"member": "W(CO)6", "note": "4f7/2 of surface Hf bonded to 5 O, and to O of the species; its sort is unchecked against measurements", "r²SCAN": -0.07, "HSE06": -0.04, "PBEsol": -0.05}], "agreement": {"margin": 0.1, "all methods": {"on_each_member's_sign": {"agree": 0, "disagree": 0, "too_close_to_tell": 2}, "on_each_pair's_order": {"agree": 0, "disagree": 0, "too_close_to_tell": 1}}, "HSE06 against r²SCAN": {"on_each_member's_sign": {"agree": 0, "disagree": 0, "too_close_to_tell": 2}, "on_each_pair's_order": {"agree": 0, "disagree": 0, "too_close_to_tell": 1}, "mean_difference": 0.025, "mean_absolute_difference_as_percent_of_the_mean_size": null, "mean_absolute_difference_in_changes_between_members_as_percent_of_their_mean_size": null}, "PBEsol against r²SCAN": {"on_each_member's_sign": {"agree": 0, "disagree": 0, "too_close_to_tell": 2}, "on_each_pair's_order": {"agree": 0, "disagree": 0, "too_close_to_tell": 1}, "mean_difference": 0.02, "mean_absolute_difference_as_percent_of_the_mean_size": null, "mean_absolute_difference_in_changes_between_members_as_percent_of_their_mean_size": null}}}]}